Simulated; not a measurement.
{"formula": "SbAsSe3", "space_group": "Pnma", "property": "point defect", "of": {"defect": "Se vacancy", "site": ["Se", "4c", 0.5023, 0.25, 0.1199]}, "method": {"name": "DD-RSH-CAM supercell at one k-point, with the atoms held where r²SCAN+rVV10 left them after a search in PBEsol, and corrected for its size", "program": "VASP 6.6.1, with our DFT code for the band gap and the permittivities, and pydefect 0.10.1 for the correction", "known_error": "Seven anion vacancies' levels were 0.2 eV from measured ones on average."}, "notes": ["Charges from +2 to −2 were calculated, in a supercell of 60 atoms whose images lie 9.6 Å apart. There, at one mean-value k-point, away from Γ, VASP relaxed 16 defect structures with PBEsol, and then, with r²SCAN+rVV10, the best at each charge that the defect held. A relaxation stops, often at its first step in the second functional, once it is predicted to gain under 4 meV more in the first or 8 meV in the second, and that gain is counted. One that runs out of steps may have up to 50 meV left. The size correction (after Kumagai and Oba) uses a static permittivity of 23 to 132 by axis. Of three sites it is on the one that is lowest at a charge of +2, by 0.10 and 0.17 eV in PBEsol. Its other charges were started only there, and on another site its levels may differ.", "Only the nearest neighbours are listed, so longer bonds may be left out.", "The remaining notes are on the crystal's structure and ground state.", "Without spin–orbit coupling, a narrow gap in r²SCAN+rVV10 of a compound of Sb, Te, Hg or Tl can be too wide as well as too narrow."], "caution": "Some of these results are doubtful; see the notes after them.", "values": {"host_band_gap_eV": 0.84, "stable_charges": [2, -2], "further_charges_may_be_stable": true, "transition_levels": [{"charges": "+2/-2", "above_valence_band_eV": 0.74, "below_conduction_band_eV": 0.09}]}, "structure": {"cell": {"a": 9.62, "b": 3.872, "c": 13.866}, "sites": [["Sb", "4c", 0.0293, 0.25, 0.1361], ["As", "4c", 0.1468, 0.25, 0.555], ["Se", "4c", 0.1656, 0.25, 0.9725], ["Se", "4c", 0.2991, 0.25, 0.7099], ["Se", "4c", 0.5023, 0.25, 0.1199]], "relaxed_in": "r²SCAN+rVV10", "starting_structure": "a calculated one from the Alexandria database"}, "ground_state": {"method": "r²SCAN+rVV10", "program": "our DFT code", "energy_above_hull_meV_per_atom": 14, "magnetic_order": "none"}, "notes_on_the_results": {"notes": ["VASP then ran DD-RSH-CAM on five of the defect's structures and on the perfect cell, with the atoms held. Those are the states that were stable in r²SCAN or might become so, and the hybrid hasn't tested any other charge. The valence-band top is the perfect cell's highest level, moved by r²SCAN's step from its k-point to the true top, and the gap of 0.8 eV is DD-RSH-CAM's by our DFT code. These values leave out spin–orbit coupling, which narrows the ground state's gap by 0.03 eV. DD-RSH-CAM's share of exact exchange falls from 100% at short range to 6% at long range, which is the inverse of the crystal's electronic permittivity, and is half way between at 0.4 Å.", "As the Fermi level rises through the gap, the defect's charge goes from +2 to −2. (+2/−2) lies 0.74 eV above the valence-band top and 0.09 eV below the conduction-band bottom. It takes more than one electron at once (negative U), and there the charge +1 lies 0.09 eV higher by a hydrogen-like estimate, 0 lies 0.13 eV higher and −1 lies 0.31 eV higher.", "Counting from the valence-band top, the study from r²SCAN+rVV10's energies, in HSE06's gap of 0.9 eV, has (+2/−2) at 0.66 eV. That puts (+2/−2) 0.27 eV below HSE06's conduction-band bottom.", "At a charge of +2, its 3 nearest As (at first 2.57 to 2.80 Å away) move by up to 0.2 Å outwards. At a charge of −2, one As atom nearby moves 1.9 Å towards the site, and then has 1 Se at 2.44 Å and 2 As at 2.49 to 2.71 Å.", "That near the conduction-band bottom, and at so high a charge, (+2/−2) may not lie in the gap at all, given the error of the correction for the cell's size."]}, "run_times": {"this_property": ["Our DFT code, r²SCAN DFPT permittivity and Born charges with their ground state (20 atoms, 72 k-points, further k-points of its own for the field's response): 28 min on 4 vCPUs (Intel Xeon Platinum 8259CL).", "Our DFT code, RPA@r²SCAN dielectric matrix at one q-point with its ground state (20 atoms, 2 k-points, 2,154 empty bands, 100 eV screening cutoff): 3.6 min on 16 vCPUs (Intel Xeon).", "Our DFT code, DD-RSH-CAM single point (20 atoms, 32 k-points): 5.6 min on 32 vCPUs (Intel Xeon).", "Our DFT code, DD-RSH-CAM's screened stand-in single point with band energies (20 atoms, 32 k-points, bands at 9 k-points): 4.2 min on 32 vCPUs (AMD EPYC).", "Our DFT code, r²SCAN single point, 2 runs (20 atoms): 14 s (20 k-points) and 42 s (72 k-points) on 4 vCPUs.", "Our DFT code, r²SCAN single point with band energies (20 atoms, 48 k-points, bands at 75 k-points): 3 s on one H100 GPU.", "Our DFT code, r²SCAN single point with band energies, 4 runs (20 atoms, 48 k-points): from 17 s (bands at 17 k-points) to 67 s (bands at 24 k-points) on 4 vCPUs, summing to 2.1 min.", "Our DFT code, HSE06 single point with band energies (20 atoms, 32 k-points, bands at 9 k-points): 10 min on 32 vCPUs (Intel Xeon).", "Our DFT code, r²SCAN single point with band energies (20 atoms, 48 k-points, bands at 4 k-points): 35 s on 4 vCPUs (Intel Xeon 6975P-C).", "Our DFT code, r²SCAN DFPT Γ-point phonons, permittivity and Born charges with their ground state (20 atoms, 72 k-points, further k-points of its own for the field's response): 14 s on one H100 GPU.", "pydefect, finite-size charge corrections, 20 runs: 2 to 4 s each on 4 vCPUs (AMD EPYC), summing to 67 s.", "Its runs, timed or not, include those on the perfect crystal, and the semilocal search for the defect's structures."]}}